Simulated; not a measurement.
{"formula": "InUCl6", "space_group": "R-3", "property": "magnetic ordering temperature, exchange couplings and magnons", "method": {"name": "r²SCAN+U (U = 1 eV on uranium) fit to collinear orders' energies, with a classical Monte Carlo", "program": "The DFT code and UppASD 6.0.2", "known_error": "Our tests had too few crystals with such spins to give its error."}, "notes": ["These values belong to the calculated collinear order, which may well not be the real one, and another order would have others.", "The couplings are from the energies of collinear orders, with the relaxed crystal held. 10 runs were made, in cells of up to 32 atoms. The k-meshes have 12 to 25 points.", "The Curie–Weiss temperature is much rougher than an ordering temperature, and can have the wrong sign where couplings compete.", "With the same couplings, quantum spins S would have mean-field and Curie–Weiss temperatures (S + 1)/S times as large as these classical ones.", "With a U the couplings and magnons may still be too strong. Classical spins order too low, which can hide that in the temperature.", "The remaining notes are on the crystal's structure and ground state.", "The ground state's moments on uranium are the spins alone, without the orbital moments that spin–orbit coupling brings. The real moments on uranium, and their order, may be quite different, or they may vanish.", "In our tests on UO₂, CeO₂ and CeF₃, the gap in r²SCAN+U was about 1 to 3 eV too narrow (against the measured gaps in Chen and Kaltsoyannis, J. Phys. Chem. C 126, 11426, 2022; Lukens et al., Chemical Science, 2023; and Itoh et al., Journal of Luminescence, 2009).", "With spin–orbit coupling a gap in r²SCAN+U is usually too narrow, so it needn't be nearer the real one than the gap without.", "r²SCAN+U can choose the wrong magnetic order, or give one to a crystal that really has none."], "caution": "Some of these results are doubtful; see the notes after them.", "structure": {"cell": {"a": 6.851, "c": 19.299}, "sites": [["In", "3a", 0, 0, 0], ["U", "3b", 0, 0, 0.5], ["Cl", "18f", 0.0118, 0.3873, 0.0907]], "relaxed_in": "r²SCAN+U (U = 1 eV on uranium)", "starting_structure": "a calculated one from the Open Quantum Materials Database"}, "values": {"neel_temperature_K": null}, "ground_state": {"method": "r²SCAN+U", "program": "dft", "energy_above_hull_meV_per_atom": 186, "magnetic_order": "antiferromagnetic"}, "notes_on_the_results": {"notes": ["The fit is too poor for any of the figures below to be given as a value. Such a misfit comes from couplings of more than two spins, from orbitals that are filled differently in different orders, or from longer couplings than could be fitted.", "They are fitted to E = −Σ J e·e over pairs of unit vectors, so a positive J favours parallel spins. There are 2 couplings, out to 7.6 Å, which take in those of longer bonds. Of the couplings, 1 is too small to tell from none, and taken as none. The fit misses the energies by 0.21 meV per spin, where those energies span 0.94 meV per spin. The spins are U 1.0 μB, by the orders' net moments. Spin–orbit coupling is left out, and the functional describes the f moments of U badly, so what follows may be far from the truth.", "The chief couplings in meV, each with the first atom's number of such neighbours and how their spins lie: U–U −0.11 (6 at 7.55 Å, 33% opposed).", "All of one atom's couplings add up to: U −0.23 meV. In such a sum each counts as positive where it favours this order. In the model, parallel spins lie 0.23 meV per spin above this order, with the structure held.", "Cooled in UppASD, the model ends in another collinear order, 0.46 meV per spin below this order. In that state the U–U pairs at 7.55 Å that are parallel in this order have a mean cosine of −1.00.", "In a classical Monte Carlo (UppASD) the cooled state orders at 1.9 K, against 2.7 K in mean field. That state isn't the collinear order that was calculated. The Curie–Weiss temperature is −2.7 K for these classical spins."]}, "run_times": {"this_property": ["r²SCAN+U single point, 8 runs (spin-polarised): from 20 s (16 atoms, 18 k-points) to 75 s (32 atoms, 12 k-points) on 16 vCPUs (Intel Xeon), summing to 5.2 min.", "r²SCAN+U single point, 2 runs (16 atoms, 25 k-points, spin-polarised): 61 to 87 s each on 4 vCPUs (Intel Xeon).", "UppASD, classical Heisenberg Monte Carlo temperature scan with the model's ground state (2 spins and 6 couplings per cell, supercells of some thousands of spins): 19 s on 16 vCPUs (Intel Xeon).", "Together these used 97 vCPU-minutes."]}}